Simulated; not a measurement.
{"formula": "La2Zr2O7", "space_group": "Fd-3m", "property": "the elastic constants, and the bulk, shear and Young's moduli", "method": {"name": "small strains, starting from the crystal as relaxed in rVV10", "program": "VASP 6.6.1", "run_in": "rVV10", "as_run": ["VASP strained the relaxed crystal, in rVV10."], "in_general": "The cell is strained slightly along each independent direction, its atoms are relaxed, and the elastic constants are read from the stresses, in the ground state's own method and magnetic order. The moduli are Hill's means for a dense polycrystal at 0 K. They say how a perfect crystal gives at first, and nothing of when it yields or breaks. Our DFT code, VASP or ABINIT gives the forces and stresses, and our own scripts fit the constants to them. Outside our DFT code they also relax the atoms, and they correct VASP's stress for its cutoff."}, "notes": ["VASP strained the relaxed crystal, in rVV10."], "values": {"bulk_modulus_in_GPa": 158, "shear_modulus_in_GPa": 83, "Young's_modulus_in_GPa": 212}, "structure": {"origin_choice": 2, "cell": {"a": 10.905}, "sites": [["La", "16c", 0, 0, 0], ["Zr", "16d", 0.5, 0.5, 0.5], ["O", "8a", 0.125, 0.125, 0.125], ["O", "48f", 0.4182, 0.125, 0.125]], "relaxed_in": "rVV10", "starting_structure": "a measured one from the Crystallography Open Database"}, "notes_on_the_results": {"notes": ["Elastic constants in GPa (atoms relaxed under strains of about 1%): C₁₁ = 263, C₁₂ = 106, C₄₄ = 86.4.", "A polycrystal, by Hill's mean: bulk modulus 158 GPa, shear modulus 83.1 GPa, Young's modulus 212 GPa, Poisson's ratio 0.28."]}, "run_times": {"this_calculation": ["The learned potential PET-OMat, finite-difference Hessian to precondition DFT's relaxation, 2 runs (22 atoms): 12 to 13 s each on 4 vCPUs (AMD EPYC).", "VASP, rVV10 relaxation in a fixed cell for the elastic constants, 2 runs (22 atoms, 4×4×4 k-mesh): 6.4 min (3 steps) and 11 min (4 steps) on 32 vCPUs.", "Together these used 9.1 vCPU-hours."]}}